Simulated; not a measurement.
{"formula": "TiIr5Ga4", "space_group": "P4/mmm", "property": "magnetic ground state among collinear orders", "method": {"name": "r²SCAN", "program": "dft", "known_error": "On metals with no moment on V to Ni or in an f shell in our tests, it told rightly whether a magnet has a net moment or is an antiferromagnet in 4 of 7, gave moments to 7 of 18 that have no magnetic order, and made weak magnets' moments several times too large. Its competing phases and elements may have used any of our builds. Put on one zero, their energies agreed within 0.13 meV per atom in nine of ten, but about one magnetic run in fifty ended in another state."}, "notes": ["The moments are spins alone, and a site's is that within a sphere whose radius is about 0.4 of its atom's shortest bond.", "A label such as Ir1 counts that element's sites, in the structure's order.", "The values with spin–orbit coupling rest on a further run, with no atom moved and the spins started along c. All the others leave it out."], "caution": "Some of these results are doubtful; see the notes after them.", "values": {"magnetic_order": "antiferromagnetic", "kind_of_order_is_decided_in_this_method": false, "net_moment_μB_per_formula_unit": 0.0, "site_moments_μB": {"Ir1": [0.04, -0.04], "Ir2": [0.15, -0.15], "Ir3": [0.17, -0.17]}, "with_spin_orbit": {"sizes_of_spin_moments_μB": {"Ir": 0.09}}, "without_it_on_the_same_k_points": {"sizes_of_spin_moments_μB": {"Ir": {"from": 0.04, "to": 0.18}}}, "list_of_orders": [{"order": "the ground state's order (spins opposed in all of the Ir2–Ir2 pairs at 2.96 Å)", "energy_meV_per_magnetic_atom": -1.2}, {"order": "parallel spins (0.2 μB on only half of the Ir)", "energy_meV_per_magnetic_atom": 0}, {"order": "no moments", "energy_meV_per_magnetic_atom": 2.0}]}, "structure": {"cell": {"a": 3.089, "c": 14.797}, "sites": [["Ti", "1a", 0, 0, 0], ["Ir", "1d", 0.5, 0.5, 0.5], ["Ir", "2h", 0.5, 0.5, 0.1002], ["Ir", "2h", 0.5, 0.5, 0.3002], ["Ga", "2g", 0, 0, 0.202], ["Ga", "2g", 0, 0, 0.4002]], "relaxed_in": "r²SCAN", "starting_structure": "a calculated one from the Alexandria database"}, "ground_state": {"method": "r²SCAN", "program": "dft", "energy_above_hull_meV_per_atom": 94}, "notes_on_the_results": {"notes": ["By their coarse meshes of k-points, the list's energies can be several meV off.", "The magnetic order is undecided, since the lowest states are too close to rank with confidence. One of them has a net moment of 0.5 μB per formula unit, and the values are for another. Spins are opposed in all of the Ir2–Ir2 pairs at 2.96 Å and in none at 3.09 Å. DFT often gives a metal weak moments that the real one lacks, so this one's may not be real.", "This is the lowest state found from 13 collinear starts. The list's distances and energies, per magnetic atom, are from rougher runs with fewer k-points, on the structure relaxed from parallel spins. With the full k-points, and relaxed only where that promised a gain, this state lies 1.1 meV per magnetic atom below parallel spins. Relaxing this order promised next to no gain, so its structure is the one to which the parallel start relaxed. The atoms that count as magnetic here are 4/5 of the Ir."]}}